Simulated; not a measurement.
{"formula": "Gd2O2(CO3)", "space_group": "Cmcm", "property": "band gap", "method": {"name": "HSE06, without phonons or spin–orbit coupling", "program": "dft", "known_error": "In our tests on crystals other than halides to which it gave 4 to 6 eV, HSE06 missed 14 measured band gaps by 0.4 eV on average, nearly always too narrow, and 28 edges of absorption by as much, either way."}, "notes": ["HSE06's band edges were sought on its k-mesh, at points where the ground state's bands lie at or near their edges, and where its own levels pointed to a narrower gap. So a place that symmetry doesn't fix is usually taken from those bands, and is only rough.", "HSE06 with spin–orbit coupling isn't set up here for magnets.", "Coordinates of k are in the reciprocal axes of the conventional cell.", "The remaining notes are on the crystal's structure and ground state.", "r²SCAN can choose the wrong magnetic order, or give one to a crystal that really has none."], "values": {"band_gap_eV": 5.84, "gap_type": "direct", "valence_top_at": "near k = (0.3, 1, 0)", "conduction_bottom_at": "near k = (0.3, 1, 0)", "least_direct_gap_eV": 5.84, "band_gap_with_spin_orbit_eV": null}, "structure": {"cell": {"a": 3.826, "b": 6.915, "c": 15.305}, "sites": [["Gd", "8f", 0, 0.1651, 0.0939], ["C", "4c", 0, 0.428, 0.25], ["O", "4c", 0, 0.2444, 0.25], ["O", "8f", 0, 0.1638, 0.5574], ["O", "8f", 0, 0.4843, 0.6757]], "relaxed_in": "r²SCAN", "starting_structure": "a calculated one, made by putting other elements into a structure from the Materials Project or the Crystallography Open Database and relaxing it with the learned potential PET-OMat"}, "ground_state": {"method": "r²SCAN", "program": "dft", "energy_above_hull_meV_per_atom": 0, "band_gap_eV": 4.44, "magnetic_order": "antiferromagnetic"}, "run_times": {"this_property": ["HSE06 single point with band energies (16 atoms, 30 k-points, bands at 7 k-points, spin-polarised): 25 s on 16 vCPUs (AMD EPYC)."]}}